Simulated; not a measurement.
{"formula": "SrCaP2", "space_group": "P-62m", "property": "point defect", "of": {"defect": "As on P's site", "site": ["P", "2e", 0, 0, 0.194]}, "method": {"name": "HSE06 supercell at one k-point, with the atoms held where r²SCAN+rVV10 left them after a search in PBEsol, and corrected for its size", "program": "VASP 6.6.1, with our DFT code for the band gap and the permittivities, and pydefect 0.10.1 for the correction"}, "notes": ["Charges from +2 to −2 were calculated, in a supercell of 48 atoms whose images lie 9.8 Å apart. There, at one mean-value k-point, away from Γ, VASP relaxed 16 defect structures with PBEsol, and then, with r²SCAN+rVV10, the best at each charge that the defect held. A relaxation stops, often at its first step in the second functional, once it is predicted to gain under 4 meV more in the first or 8 meV in the second, and that gain is counted. One that runs out of steps may have up to 50 meV left. The size correction (after Kumagai and Oba) uses a static permittivity of 9.7 to 14.4 by axis. Of two sites it is on the one that is lowest at a charge of 0, by 0.05 eV in PBEsol. Its other charges were started only there, and on another site its levels may differ.", "An electron that might trap itself beside it wasn't sought. Only the nearest neighbours are listed, so longer bonds may be left out."], "caution": "The crystal's structure or ground state is in some doubt; see the notes after the results.", "structure": {"cell": {"a": 7.794, "c": 5.924}, "sites": [["Sr", "3f", 0.3618, 0, 0], ["Ca", "3g", 0.6927, 0, 0.5], ["P", "2e", 0, 0, 0.194], ["P", "4h", "1/3", "2/3", 0.3093]], "relaxed_in": "r²SCAN+rVV10", "starting_structure": "a calculated one, made by putting other elements into a structure from the Materials Project or the Crystallography Open Database and relaxing it with the learned potential PET-OMat"}, "values": {"host_band_gap_eV": 1.14, "stable_charges": [0, -1], "transition_levels": [{"charges": "0/-1", "above_valence_band_eV": 1.1, "below_conduction_band_eV": 0.03}]}, "ground_state": {"method": "r²SCAN+rVV10", "program": "our DFT code", "energy_above_hull_meV_per_atom": 0, "magnetic_order": "none"}, "notes_on_the_results": {"notes": ["VASP then ran HSE06 on three of the defect's structures and on the perfect cell, with the atoms held. Those are the states that were stable in r²SCAN or might become so, and the hybrid hasn't tested any other charge. The valence-band top is the perfect cell's highest level, moved by r²SCAN's step from its k-point to the true top, and the gap of 1.1 eV is HSE06's by our DFT code.", "As the Fermi level rises through the gap, the defect's charge goes from 0 to −1. (0/−1) lies 1.10 eV above the valence-band top and 0.03 eV below the conduction-band bottom. No positive state was found to be stable in the gap.", "Counting from the valence-band top, the study from r²SCAN+rVV10's energies, in the same gap, has (0/−1) at 0.98 eV.", "At a charge of 0, it has 1 P at 2.37 Å, where P had 1 P at 2.30 Å. At a charge of −1, with one unpaired electron and 76% of the atoms' spin on one As and three P, it has 1 P at 2.58 Å, 3 Ca at 2.93 Å and 3 Sr at 3.07 Å, where P had 1 P at 2.30 Å, 3 Ca at 3.00 Å and 3 Sr at 3.04 Å.", "The level (0/−1) lies so near the conduction-band bottom that the charge −1 may not be stable. In the study in r²SCAN, the last electron at a charge of −1 is bound hardly more deeply, if at all, than one that traps itself in the perfect crystal, which gains at least 0.39 eV with its self-interaction avoided. So it may belong or pass to the host, and that charge may not be stable.", "The remaining notes are on the crystal's structure and ground state.", "At its size, the gap in r²SCAN+rVV10 is typically 20 to 40% too narrow, by our tests, and can be under half the real one."], "on_the_method": {"known_error": "This sort of defect wasn't checked systematically, but donors' levels deeper than 0.1 eV were 0.3 eV from measured ones on average, and anion vacancies' 0.5 eV."}}, "run_times": {"this_property": ["Our DFT code, r²SCAN single point, 2 runs (12 atoms): 8 s (36 k-points) and 18 s (175 k-points) on 4 vCPUs (AMD EPYC).", "Our DFT code, r²SCAN single point with band energies (12 atoms, 96 k-points, bands at 65 k-points): 12 s on 16 vCPUs (AMD EPYC).", "Our DFT code, r²SCAN single point with band energies, 2 runs (12 atoms, 96 k-points): 12 s (bands at 6 k-points) and 19 s (bands at 22 k-points) on 4 vCPUs (AMD EPYC).", "Our DFT code, HSE06 single point with band energies (12 atoms, 80 k-points, bands at 6 k-points): 1.9 min on 16 vCPUs (Intel Xeon).", "Our DFT code, r²SCAN single point with band energies (12 atoms, 80 k-points, bands at 4 k-points): 12 s on 4 vCPUs (Intel Xeon).", "Our DFT code, r²SCAN DFPT Γ-point phonons, permittivity and Born charges with their ground state (12 atoms, 96 k-points, further k-points of its own for the field's response): 1.7 min on 16 vCPUs (Intel Xeon).", "pydefect, finite-size charge corrections, 25 runs: 2 to 3 s each on 4 vCPUs, summing to 52 s.", "Its runs, timed or not, include those on the perfect crystal, and the semilocal search for the defect's structures."]}}